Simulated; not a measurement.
{"formula": "YAg3S3", "space_group": "R-3", "property": "band gap", "method": {"name": "HSE06, without phonons or spin–orbit coupling, but for the values that name the coupling", "program": "dft", "known_error": "In our tests on 80 compounds of Cu or Ag, HSE06 missed the measured gap by 0.35 eV on average, and was usually too narrow."}, "caution": "The crystal's structure or ground state is in some doubt; see the notes after the results.", "values": {"band_gap_eV": 2.25, "gap_type": "direct", "valence_top_at": "Γ", "conduction_bottom_at": "Γ", "least_direct_gap_eV": 2.25, "band_gap_with_spin_orbit_eV": 2.25}, "structure": {"cell": {"a": 7.231, "c": 19.926}, "sites": [["Ag", "18f", 0.0065, 0.2448, 0.1162], ["Y", "6c", 0, 0, 0.3368], ["S", "18f", 0.0065, 0.388, 0.9207]], "relaxed_in": "r²SCAN", "starting_structure": "a calculated one from the Alexandria database"}, "ground_state": {"method": "r²SCAN", "program": "dft", "energy_above_hull_meV_per_atom": 31, "band_gap_eV": 1.71, "magnetic_order": "none"}, "notes_on_the_results": {"notes": ["Spin–orbit coupling doesn't change the gap in r²SCAN on this structure, and so is taken not to change HSE06's.", "The remaining notes are on the crystal's structure and ground state.", "The crystal's relaxation moved far from the starting structure."]}, "run_times": {"this_property": ["HSE06 single point with band energies (14 atoms, 50 k-points, bands at 4 k-points): 46 s on 16 vCPUs (AMD EPYC).", "r²SCAN+SOC single point with band energies (14 atoms, 50 k-points, with a search for the band edges over many further k-points): 13 s on 16 vCPUs (AMD EPYC).", "Together these used 16 vCPU-minutes.", "Of these, the runs added for a study of the band edges with spin–orbit coupling (methods run: r²SCAN+SOC) used 3.5 vCPU-minutes.", "A calculation may also rest on runs that weren't added for it."]}}